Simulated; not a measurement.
{"formula": "Fe(CO3)(SO4)", "space_group": "P-1", "property": "refractive index and optical absorption", "method": {"name": "r²SCAN+U+rVV10 by independent particles, moved to HSE06's gap, without excitons, local fields, phonons or spin–orbit coupling", "program": "dft", "known_error": "We have no test on magnets, and in our tests on 54 other crystals with direct gaps over 1.2 eV, it missed the refractive index measured below the gap by 3% on average."}, "notes": ["In a magnet one shift for all transitions is crude, and those within an ion's own shell, which colour many such crystals, are missing. Local fields would lower the index and the absorption most for light polarised perpendicular to its layers. In our tests on four layered semiconductors, that index less the one within the layers was 0.2 to 0.6 too high, so a large birefringence may be half the real one, and a small one many times too small or of the wrong sign.", "The onsets share the error of HSE06's gap. In our tests on 44 magnetic insulators of 3d metals, HSE06 missed the measured gap, mostly an edge of absorption, by 0.7 eV on average, and was usually too wide.", "The remaining notes are on the crystal's structure and ground state.", "In our tests on oxides, the gap in r²SCAN with a U missed measured ones by 0.5 eV on average, and was about as often too wide as too narrow.", "r²SCAN+U+rVV10 can choose the wrong magnetic order, or give one to a crystal that really has none."], "values": {"refractive_index_at_long_wavelengths": 1.89, "electronic_permittivity": 3.56, "refractive_index_at_589_nm": 2.2, "refractive_index_at_589_nm_by_polarisation": {"at 6° from b": 1.73, "nearly perpendicular to the bc plane": 1.87, "at 6° from c": 2.83}, "birefringence_at_long_wavelengths": 0.495, "birefringence_at_589_nm": 1.096, "abbe_number": null, "onset_of_direct_absorption_at_1_per_μm_eV": 2.41, "onset_above_band_gap_eV": 0.01, "onset_of_direct_absorption_at_10_per_μm_eV": 2.42, "direct_absorption_at_589_nm_per_μm": 0, "efficiency_of_an_ideal_solar_cell_0.5_μm_thick_by_direct_absorption_percent": 14.2}, "structure": {"cell": {"a": 5.021, "b": 6.259, "c": 7.939, "alpha": 93, "beta": 96.78, "gamma": 93.16}, "sites": [["Fe", "2i", 0.1883, 0.2415, 0.3185], ["C", "2i", 0.2627, 0.2536, 0.0297], ["S", "2i", 0.2625, 0.7559, 0.4241], ["O", "2i", 0.0266, 0.2281, 0.0753], ["O", "2i", 0.1283, 0.5561, 0.3429], ["O", "2i", 0.1392, 0.8225, 0.5776], ["O", "2i", 0.2391, 0.9232, 0.3014], ["O", "2i", 0.306, 0.2492, 0.8784], ["O", "2i", 0.4494, 0.275, 0.5239], ["O", "2i", 0.4555, 0.2826, 0.1519]], "relaxed_in": "r²SCAN+U+rVV10 (U = 2.5 eV on Fe)", "starting_structure": "a calculated one from the Materials Project"}, "ground_state": {"method": "r²SCAN+U+rVV10", "program": "dft", "energy_above_hull_meV_per_atom": 127, "magnetic_order": "antiferromagnetic"}, "notes_on_the_results": {"notes": ["Every transition is moved up by 1.04 eV, which makes the least direct gap 2.41 eV, as in HSE06. That is also its band gap, to within 0.02 eV.", "The transition across r²SCAN+U+rVV10's least direct gap is forbidden or nearly so: its Kane energy 2|p|²/m is under 0.01 eV. No transition at that point up to 3.0 eV higher has a mean Kane energy of 1 eV. But absorption is strong just above that gap, so the transition across the least direct gap doesn't describe the edge.", "Some polarisation reaches 1 per μm at 2.41 eV, and at 2.61 eV all of them do, a spread of 0.20 eV. The first polarisation lies at 6° from c and the last at 20° from b, 86° apart.", "Up to 9 eV, the mean ε₂, smoothed by 0.1 eV, has peaks of 5.6 at 2.5 eV, 3.1 at 4.6 eV, 2.5 at 5.5 eV and 1.4 at 7.0 eV.", "The mean index doesn't rise from 656 nm to 486, where it is 2.08 and 1.13, so it has no Abbe number.", "Sunlight (AM1.5G) offers 7.4 mA/cm² above the band gap of 2.40 eV, of which a film 500 nm thick on a mirror, with no reflection at its front, absorbs 7.3. With only the radiative loss of a perfect absorber with that gap, a film's efficiency would be 14.2%.", "The remaining notes are on the crystal's structure and ground state.", "The crystal's relaxation began in space group P2_1/m with 20 atoms in the primitive cell, and didn't keep that symmetry."]}, "run_times": {"this_property": ["HSE06 single point (40 atoms, 16 k-points, spin-polarised): 61 s on 32 vCPUs (Intel Xeon).", "r²SCAN+U+rVV10 single point with independent-particle optics (40 atoms, 84 k-points, 266 bands, k·p interpolation between the k-points, spin-polarised): 2.5 min on 16 vCPUs (AMD EPYC).", "r²SCAN+U+rVV10 single point with independent-particle optics (40 atoms, 84 k-points, 1 k-point for the optics, 70 empty bands, spin-polarised): 88 s on 16 vCPUs (AMD EPYC).", "Together these used 95 vCPU-minutes."]}}